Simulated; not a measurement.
{"formula": "ScNiRhGe3", "space_group": "I4/mmm", "property": "electric field gradients and quadrupole couplings", "method": {"name": "r²SCAN", "program": "our DFT code", "known_error": "In our tests on 74 crystals, 83 quadrupole couplings of various elements lay typically 10% from the measured ones, and within 25% four times in five, though small ones can be far off."}, "notes": ["The gradients are for atoms at rest. Vzz is the tensor's principal value of largest size. A coupling is the size of eQVzz/h, for the isotope's tabulated quadrupole moment Q (Stone, IAEA, INDC(NDS)-0833, 2021). A site's number counts its element's sites in the structure's order.", "The gradient at Ni is less sure than the known error says. In our repeats of gradients over 0.3 × 10²¹ V/m² that passed our other checks, our DFT code's and VASP's sizes differed by over a quarter at 17 of 48 sites of Ni and 12 of 44 of Ir, against 4% of all others."], "caution": "Some of these results are doubtful; see the notes after them.", "structure": {"cell": {"a": 4.022, "c": 24.012}, "sites": [["Sc", "4e", 0, 0, 0.1488], ["Ni", "4e", 0, 0, 0.4019], ["Rh", "4d", 0, 0.5, 0.25], ["Ge", "4e", 0, 0, 0.3078], ["Ge", "8g", 0, 0.5, 0.0518]], "relaxed_in": "r²SCAN", "starting_structure": "a calculated one, made by putting other elements into a structure from the Materials Project or the Crystallography Open Database and relaxing it with the learned potential PET-OMat"}, "values": {"sites": {"Sc": {"Vzz_1e21_V_per_m2": -0.78, "asymmetry": 0.0, "Vzz_axis": "along c", "isotope": "45Sc", "quadrupole_coupling_size_MHz": 4.14, "highest_NQR_line_MHz": 0.888}, "Ni": {"Vzz_1e21_V_per_m2": -3.52, "asymmetry": 0.0, "isotope": "61Ni", "quadrupole_coupling_size_MHz": 13.8, "highest_NQR_line_MHz": 6.9}, "Rh": {"Vzz_1e21_V_per_m2": 3.38, "asymmetry": 0.0}, "Ge1": {"Vzz_1e21_V_per_m2": -5.38, "asymmetry": 0.0, "isotope": "73Ge", "quadrupole_coupling_size_MHz": 25.5, "highest_NQR_line_MHz": 4.25}, "Ge2": {"Vzz_1e21_V_per_m2": 11.7, "asymmetry": 0.05, "isotope": "73Ge", "quadrupole_coupling_size_MHz": 55.6, "highest_NQR_line_MHz": 9.26}}}, "ground_state": {"method": "r²SCAN", "program": "our DFT code", "energy_above_hull_meV_per_atom": 33, "magnetic_order": "none"}, "notes_on_the_results": {"notes": ["At Ni, Rh, Ge1 and Ge2, a coarser mesh of k-points may change the gradient by up to a quarter, or by 0.04 × 10²¹ V/m² where it is small."]}, "run_times": {"this_property": ["Our DFT code, r²SCAN single point with electric field gradients (12 atoms, 1,024 k-points): 25 s on 16 vCPUs (Intel Xeon).", "Our DFT code, r²SCAN single point with electric field gradients (12 atoms, 576 k-points): 46 s on 4 vCPUs (Intel Xeon).", "Together these used 9.7 vCPU-minutes."]}}